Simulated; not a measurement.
{"formula": "Mg2MoNi9", "space_group": "R3m", "property": "orbital make-up of the electronic states", "method": {"name": "r²SCAN, with Löwdin's projections of the states", "program": "our DFT code", "known_error": "In our tests on 61 crystals, our DFT code and VASP agreed within 0.05 eV on a centre and 1 point on a share nine times in ten, but another choice of orbitals often changes a share by 10 to 60% of itself, and typically moves a centre by 0.1 eV, or by 0.3 for an early metal's d and 0.7 for a metal's p."}, "notes": ["Our DFT code projects the states on free atoms' orbitals, made orthogonal by Löwdin's method, and our own script averages over energy, so counts and shares are approximate.", "A shell's centre is the mean energy of the middle 80% of its filled states, over all its element's atoms, and its marks are the means around their 10% and 90% points. Its count includes its share of the bonds, so a formally empty shell has one too.", "Energies are from the Fermi level, and states are counted down to −12 eV, or −17 for Mo 4d. A shell may have gaps between its marks, so its centre is a mean and needn't be a level. Weight in a distant band can pull a mark far out, and the centre too.", "Densities of states are of both spins, and are converged to about 5%, except beside narrow peaks and in dips. Those at the Fermi level are averaged over about 0.1 eV, so beside a steep edge they take in its tail.", "The rest of the states lies in shells that aren't named, such as most elements' outer s, or in no orbital, as between the atoms. Most metals' empty p shells aren't projected on, so their neighbours' counts and shares take in part of that weight."], "caution": "The crystal's structure or ground state is in some doubt; see the notes after the results.", "values": {"filled_shells": {"Mo 4d": {"electrons_per_atom": 5.4, "centre_eV": -3.33, "lower_mark_eV": -5.0, "upper_mark_eV": -0.8}, "Ni 3d": {"electrons_per_atom": 8.9, "centre_eV": -1.95, "lower_mark_eV": -3.7, "upper_mark_eV": -0.7}}, "states_at_the_fermi_level_per_eV_per_atom": 0.65, "mean_states_per_eV_per_atom_in_ranges_from_the_fermi_level": {"−1.5 to 0 eV": 1.88, "−0.3 to 0 eV": 0.73, "0 to 0.3 eV": 0.64, "0 to 1.5 eV": 0.62}, "shares_at_the_fermi_level_percent": {"Ni 3d": 80, "Mo 4d": 6, "the rest": 14}, "states_at_the_fermi_level_per_eV_per_atom_of_its_element": {"Mo 4d": 0.45, "Ni 3d": 0.7}}, "structure": {"cell": {"a": 5.098, "c": 18.604}, "sites": [["Mg", "3a", 0, 0, 0], ["Mg", "3a", 0, 0, 0.2209], ["Mo", "3a", 0, 0, 0.4401], ["Ni", "9b", 0.1578, 0.8422, 0.7767], ["Ni", "9b", 0.1637, 0.8363, 0.5519], ["Ni", "9b", 0.1734, 0.8266, 0.3325]], "relaxed_in": "r²SCAN", "starting_structure": "a calculated one, made by putting other elements into a structure from the Materials Project or the Crystallography Open Database and relaxing it with the learned potential PET-OMat"}, "ground_state": {"method": "r²SCAN", "program": "our DFT code", "energy_above_hull_meV_per_atom": 51, "magnetic_order": "ferrimagnetic"}, "notes_on_the_results": {"notes": ["Within 1.5 eV of the Fermi level the density of states, per eV and atom and averaged over about 0.1 eV, is highest (2.98) at −0.95 eV. Within 1.5 eV of the Fermi level it is lowest (0.39) at the upper end of that range.", "The remaining notes are on the crystal's structure and ground state.", "DFT often gives a metal weak moments that the real one lacks, so this one's may not be real."]}, "run_times": {"this_property": ["Our DFT code, r²SCAN single point with density of states (12 atoms, 8×8×8 k-mesh, 15×15×15 k-mesh for the density of states, spin-polarised): 3.9 min on 16 vCPUs (Intel Xeon)."]}}